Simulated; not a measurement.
{"formula": "FrBiPo2", "space_group": "R-3m", "property": "spin–orbit splittings at the band edges", "method": {"name": "r²SCAN with spin–orbit coupling", "program": "dft", "known_error": "In our tests on 11 semiconductors with no atom heavier than tellurium, r²SCAN's split-off energies were typically 5% under the measured ones (in Carrier and Wei, arXiv:cond-mat/0403409), while its gaps are usually too narrow, and its spin splittings have had only one test against measurement (Sakano et al., arXiv:1205.3005)."}, "notes": ["The bands, and so the gap, were made self-consistent with spin–orbit coupling, with no atom moved.", "The remaining notes are on the crystal's structure and ground state.", "Nearly all the compounds of Fr and Po from which the hull is built are copies of like elements' compounds, so a missing competing phase is likelier than usual.", "Without spin–orbit coupling, the gap in r²SCAN+rVV10 of a compound of Pb, Bi or Po can be far wider than the real one, as it is in PbTe and Bi₂Te₃.", "With spin–orbit coupling a gap in r²SCAN+rVV10 is usually too narrow, so it needn't be nearer the real one than the gap without."], "values": {"r²SCAN_gap_without_the_coupling_eV": 0.71, "r²SCAN_gap_with_the_coupling_eV": 0.0}, "structure": {"cell": {"a": 4.685, "c": 27.758}, "sites": [["Fr", "3a", 0, 0, 0], ["Bi", "3b", 0, 0, 0.5], ["Po", "6c", 0, 0, 0.231]], "relaxed_in": "r²SCAN+rVV10", "starting_structure": "a guess, made by putting other elements into another crystal's structure, with its cell estimated from like compounds, by learned potentials and a fit to DFT's volumes"}, "ground_state": {"method": "r²SCAN+rVV10", "program": "dft", "energy_above_hull_meV_per_atom": 0, "magnetic_order": "none"}, "notes_on_the_results": {"notes": ["With the coupling any gap is under 0.05 eV in this functional, so there are no band edges to tell of.", "The remaining notes are on the crystal's structure and ground state.", "Spin–orbit coupling takes the ground state's density of states at the Fermi level from 0.00 to 0.09 per eV per atom."]}, "run_times": {"this_property": ["r²SCAN single point, 2 runs (4 atoms): 7 s (50 k-points) and 18 s (256 k-points) on 4 vCPUs (Intel Xeon).", "r²SCAN single point with band energies, 2 runs (4 atoms, 196 k-points): 16 s (bands at 29 k-points) and 25 s (bands at 95 k-points) on 4 vCPUs (Intel Xeon).", "r²SCAN+SOC single point with band energies (4 atoms, 100 k-points, with a search for the band edges over many further k-points): 1.8 min on 16 vCPUs (Intel Xeon).", "Together these used 33 vCPU-minutes."]}}